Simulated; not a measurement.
{"formula": "SrCa3Pd", "space_group": "Amm2", "property": "Bader charges", "method": {"name": "r²SCAN, with Bader's analysis of an all-electron density by linearised augmented plane waves (LAPW), on the structure that was relaxed by PAW", "program": "The DFT code, after a first analysis in the DFT code", "known_error": "LAPW is used since a first analysis by PAW showed a very flat density between the atoms. There a small change of the density can create, remove or multiply the electrons outside the atoms, and the DFT code warns that even a small error or strain can change an atom's charge by over 1 e. We give no figure for LAPW's own error, and these values are for one functional, one volume and one k-mesh, and for its default basis. A larger basis can still change or remove a faint maximum."}, "notes": ["Sites are numbered by element in the order of the structure's list, and are given only where an element's atoms differ by 0.05 e or more.", "A Bader charge is not an oxidation state: in a salt it's usually smaller, and in an alloy it also counts how the atoms share the space.", "Our own script averages the atoms' charges, and gives any maximum of the density on a bond between two like atoms of a non-metal or metalloid to those atoms.", "Electrons between the atoms, as in an electride, count as an atom's unless the density has a maximum there."], "structure": {"cell": {"a": 8.069, "b": 3.965, "c": 23.211}, "sites": [["Sr", "2a", 0, 0, 0], ["Sr", "2a", 0, 0, 0.2544], ["Ca", "2b", 0.5, 0, 0.0159], ["Ca", "2b", 0.5, 0, 0.7567], ["Ca", "4c", 0.2527, 0, 0.6254], ["Ca", "4c", 0.2587, 0, 0.3873], ["Pd", "2a", 0, 0, 0.8627], ["Pd", "2b", 0.5, 0, 0.1553]], "relaxed_in": "r²SCAN", "starting_structure": "a calculated one from the Alexandria database"}, "values": {"mean_charges_e": {"Sr": 0.93, "Ca": 0.59, "Pd": -2.69}, "charges_of_unlike_sites_e": {"Sr1": 0.8, "Sr2": 1.07, "Ca1": 0.21, "Ca2": 1.0, "Ca3": 0.45, "Ca4": 0.7, "Pd1": -2.55, "Pd2": -2.83}, "mean_basin_volumes_Å3": {"Sr": 31.0, "Ca": 33.0, "Pd": 55.8}}, "ground_state": {"method": "r²SCAN", "program": "dft", "energy_above_hull_meV_per_atom": null, "magnetic_order": null}, "notes_on_the_results": {"notes": ["LAPW finds no maxima of the density that belong to no atom, but a small change of the density could create some.", "A run by PAW on the same build, with a cutoff of 700 eV, has no electrons outside the atoms, and the same charges within 0.01 e."]}, "run_times": {"this_property": ["r²SCAN single point with Bader charges (10 atoms, 270 k-points): 43 s on 4 vCPUs (AMD EPYC).", "r²SCAN all-electron LAPW single point with Bader charges (10 atoms, 270 k-points): 4.5 min on 4 vCPUs (Intel Xeon).", "r²SCAN single point with Bader charges (10 atoms, 270 k-points, 700 eV cutoff): 79 s on 4 vCPUs (Intel Xeon).", "Together these used 26 vCPU-minutes."]}}